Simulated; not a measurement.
{"formula": "Hf5Pd9P7", "space_group": "Amm2", "property": "electric field gradients and quadrupole couplings", "method": {"name": "r²SCAN", "program": "dft", "known_error": "In our tests on 74 crystals, 83 quadrupole couplings of various elements lay typically 10% from the measured ones, and within 25% four times in five, though small ones can be far off."}, "notes": ["The gradients are for atoms at rest. Vzz is the tensor's principal value of largest size. A coupling is the size of eQVzz/h, for the isotope's tabulated quadrupole moment Q (Stone, IAEA, INDC(NDS)-0833, 2021). A site's number counts its element's sites in the structure's order.", "Spin–orbit coupling is left out, which can move the gradients at and beside Hf. In our tests it moved some heavy elements' by next to nothing, and Bi's in Bi₂Se₃ by over half."], "caution": "Some of these results are doubtful; see the notes after them.", "values": {"sites": {"Hf1": {"Vzz_1e21_V_per_m2": 7.35, "asymmetry": 0.7, "Vzz_axis": "along b", "isotope": "177Hf", "quadrupole_coupling_size_MHz": 599, "highest_NQR_line_MHz": 122}, "Hf2": {"Vzz_1e21_V_per_m2": -8.1, "asymmetry": 0.79, "Vzz_axis": "towards a neighbouring Pd", "isotope": "177Hf", "quadrupole_coupling_size_MHz": 660, "highest_NQR_line_MHz": 132}, "Hf3": {"Vzz_1e21_V_per_m2": -7.75, "asymmetry": 0.49, "Vzz_axis": "towards a neighbouring P", "isotope": "177Hf", "quadrupole_coupling_size_MHz": 631, "highest_NQR_line_MHz": 132}, "Pd1": {"Vzz_1e21_V_per_m2": null}, "Pd2": {"Vzz_1e21_V_per_m2": null}, "Pd3": {"Vzz_1e21_V_per_m2": null}, "Pd4": {"Vzz_1e21_V_per_m2": null}, "Pd5": {"Vzz_1e21_V_per_m2": null}, "P1": {"Vzz_1e21_V_per_m2": 4.35, "asymmetry": 0.64}, "P2": {"Vzz_1e21_V_per_m2": 4.32, "asymmetry": 0.17}, "P3": {"Vzz_1e21_V_per_m2": 5.35, "asymmetry": 0.05}, "P4": {"Vzz_1e21_V_per_m2": -6.4, "asymmetry": 0.77}}}, "structure": {"cell": {"a": 3.772, "b": 26.535, "c": 6.517}, "sites": [["Hf", "2a", 0, 0, 0], ["Hf", "4d", 0, 0.0882, 0.3804], ["Hf", "4e", 0.5, 0.2295, 0.7689], ["Pd", "2b", 0.5, 0, 0.3559], ["Pd", "4d", 0, 0.1413, 0.8179], ["Pd", "4d", 0, 0.1963, 0.4382], ["Pd", "4e", 0.5, 0.059, 0.7313], ["Pd", "4e", 0.5, 0.1562, 0.1595], ["P", "2a", 0, 0, 0.6035], ["P", "4d", 0, 0.2155, 0.0566], ["P", "4e", 0.5, 0.0673, 0.0963], ["P", "4e", 0.5, 0.1439, 0.5747]], "relaxed_in": "r²SCAN", "starting_structure": "a measured one from the Crystallography Open Database"}, "ground_state": {"method": "r²SCAN", "program": "dft", "energy_above_hull_meV_per_atom": 7, "magnetic_order": "none"}, "notes_on_the_results": {"notes": ["In 10²¹ V/m², Vzz comes out as +3.05 (asymmetry 0.53) at Pd1, −1.26 (asymmetry 0.61) at Pd2, +1.21 (asymmetry 0.95) at Pd3, −4.1 (asymmetry 0.21) at Pd4 and −3.32 (asymmetry 0.21) at Pd5. That isn't given as a value, since it's what is left of large parts that cancel, on which our codes have disagreed.", "At P1, P2, P3 and P4, a coarser mesh of k-points may change the gradient by up to a quarter, or by 0.04 × 10²¹ V/m² where it is small.", "Where the asymmetry is near 1, Vzz's sign and axis say little."]}, "run_times": {"this_property": ["r²SCAN single point with electric field gradients, 2 runs (21 atoms): 53 s (280 k-points) and 71 s (560 k-points) on 16 vCPUs (AMD EPYC)."]}}